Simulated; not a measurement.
{"formula": "BP", "space_group": "F-43m", "property": "a dopant's or impurity's charge states, levels and formation energy", "of": {"defect": "interstitial Li"}, "series": ["Guests between the atoms in BP (F-43m)", "Li between the atoms in different crystals"], "results": {"r²SCAN": {"method": {"name": "r²SCAN supercell at one k-point, searched from several starting structures in PBEsol, corrected for its size, and set against HSE06's band edges, with the energies of the states that are stable or nearly so from a larger supercell of 128 atoms at four k-points", "program": "VASP 6.6.1 for the supercells and the alignment of the band edges, and our DFT code for the host's permittivities, gap in HSE06 and competing phases, with our own scripts for the search, the relaxations and the size correction", "known_error": "As it's run here, against 10 measured levels of interstitials (all in Si or Ge), this method was 0.08 eV off on average, or 7% of the gap (18% at worst), where guessing mid-gap is 27% off. Any that it didn't find in the gap (2) count as at its edge. That passed our mark. The tests of the method as it's run here weren't blind: the calculation, and our rules for which values count, were refined after results on those cases had been seen, though nothing was fitted to them. Formation energies were checked only for 8 interstitial 3d metals in Si, and were 0.43 eV (16%) from measured ones on average, and mostly too low.", "formation_energies": "They are VASP's, all lowered by 0.03 eV, which is our DFT code's difference from it on single points at a charge of +1, each with its own elements. That is because VASP's PAW files here are lighter."}, "values": {"host_band_gap_in_HSE06_eV": 1.96, "stable_charges": [1, 0], "transition_levels": [{"charges": "+1/0", "rests_on": "a hydrogen-like model with r²SCAN's band mass", "above_valence_band_eV": 1.91, "below_conduction_band_eV": 0.06, "kind": "shallow donor"}], "formation_energy_with_fermi_level_at_valence_band_top_eV": {"+1": 1.02, "0": 2.93}, "formation_energy_with_fermi_level_in_mid_gap_eV": 2.0, "growth_for_these_energies": {"favours_the_defect": "most", "chemical_potentials_from_elements_at_0_K_eV": {"Li": -0.83}, "in_equilibrium_with": ["solid B₆P from the Materials Project", "solid Li₃P from the Materials Project"]}}, "bader_charges": {"method": "Bader's partition of r²SCAN's density in our DFT code, on VASP's structures and spins, in units of e. They are usually much smaller than formal charges.", "by_the_cell's_charge": {"+1": {"guest": 0.83, "nearest_neighbours": [{"element": "B", "count": 4, "mean_charge": 0.44, "in_the_perfect_crystal": 0.68}, {"element": "P", "count": 6, "mean_charge": -0.73, "in_the_perfect_crystal": -0.68}]}}}, "second_code": {"method": "Our DFT code repeated the stable states in r²SCAN as single points on VASP's structures and spins, with its own PAW files and its own energies of the elements. It then searched each for a lower electronic state, with the spin free and the atoms held. The structures, the band edges, any change in a larger supercell and any hydrogen-like estimate are taken from the first calculation, so those aren't checked.", "formation_energy_from_the_elements_in_mid_gap": {"VASP_eV": 1.2, "dft_eV": 1.17, "difference_as_percent": -2.1}, "search_by_charge": {"+1": "It found no state more than 0.05 eV lower."}}}, "HSE06": {"method": {"name": "HSE06 supercell at one k-point, with the atoms relaxed from where r²SCAN left them after a search in PBEsol, and corrected for its size, with r²SCAN's changes of energy in a larger supercell of 128 atoms at four k-points", "program": "Our DFT code, after the semilocal runs in VASP 6.6.1, with our own scripts for the search, the relaxations and the size correction", "known_error": "As it's run here, against 9 measured levels of interstitials (all in Si or Ge), this method was 0.13 eV off on average, or 12% of the gap (28% at worst), where guessing mid-gap is 26% off. Any that it didn't find in the gap (2) count as at its edge. That missed our pass mark, since it lacked over a fifth of the levels. It gave no value for 1 more. The tests of the method as it's run here weren't blind: the calculation, and our rules for which values count, were refined after results on those cases had been seen, though nothing was fitted to them."}, "values": {"host_band_gap_eV": 1.96, "stable_charges": [1, 0], "transition_levels": [{"charges": "+1/0", "rests_on": "a hydrogen-like model with r²SCAN's band mass", "above_valence_band_eV": 1.91, "below_conduction_band_eV": 0.06, "kind": "shallow donor"}]}}, "DD-RSH-CAM": {"method": {"name": "DD-RSH-CAM supercell at one k-point, with the atoms relaxed from where r²SCAN left them after a search in PBEsol, and corrected for its size, with r²SCAN's changes of energy in a larger supercell of 128 atoms at four k-points", "program": "Our DFT code, after the semilocal runs in VASP 6.6.1, with our own scripts for the search, the relaxations and the size correction", "known_error": "As it's run here, against 9 measured levels of interstitials (all in Si or Ge), this method was 0.23 eV off on average, or 20% of the gap (54% at worst), and mostly too high, where guessing mid-gap is 26% off. Any that it didn't find in the gap (2) count as at its edge. That missed our pass mark, since it lacked over a fifth of the levels. It gave no value for 1 more. The tests of the method as it's run here weren't blind: the calculation, and our rules for which values count, were refined after results on those cases had been seen, though nothing was fitted to them."}, "values": {"host_band_gap_eV": 1.95, "stable_charges": [1, 0], "transition_levels": [{"charges": "+1/0", "rests_on": "a hydrogen-like model with r²SCAN's band mass", "above_valence_band_eV": 1.9, "below_conduction_band_eV": 0.06, "kind": "shallow donor"}]}}}, "agreement": "The functionals r²SCAN, HSE06 and DD-RSH-CAM agree that this defect can turn positive (a donor level), and that it is stable at a charge of +1 and 0. A level counts here however deep it is, and needn't dope the crystal. The one level that can be compared is (+1/0): r²SCAN, HSE06 and DD-RSH-CAM make it shallow by the same hydrogen-like model, and differ by under 1% of the gap. These results aren't independent: the hybrids start from r²SCAN's structures and spins, or from each other's, and try no other charge, and r²SCAN takes HSE06's band edges.", "formation_energy_from_the_elements_in_mid_gap": {"about": "The guest comes from its element at 0 K, and any atom that it replaces returns to its own, so no compound limits their chemical potentials. The Fermi level is in the middle of HSE06's gap, and each method has its own lowest charge there. The elements have r²SCAN's structures and magnetic orders in each method, but for weak moments and moves worth under 0.05 eV, and any change that r²SCAN found in a larger supercell is added in each. Unless it's noted otherwise, the r²SCAN and rev-vdW-DF2 values are VASP's, shifted by our DFT code's difference from it on single points in r²SCAN. The HSE06 value comes from the same code and supercells as its levels, with no dispersion forces. The rev-vdW-DF2 value comes from single points in VASP on r²SCAN's structures and spins, at each charge within 0.5 eV of the lowest in r²SCAN. HSE06's and rev-vdW-DF2's formation energies haven't been checked against measurements.", "r²SCAN": {"program": "VASP, shifted towards our DFT code", "charge": 1, "energy_eV": 1.17}, "HSE06": {"program": "our DFT code", "charge": 1, "energy_eV": 1.19, "by_charge_with_fermi_level_at_valence_band_top_eV": {"+1": 0.21}}, "rev-vdW-DF2": {"program": "VASP, shifted towards our DFT code", "charge": 1, "energy_eV": 1.26}, "agreement": {"on_the_sign": "they agree", "spread_eV": 0.09, "spread_as_percent_of_the_mean_size": 7}}, "explaining_quantities": {"about": "These are for the first supercell, and the charges that came out stable, except those whose energy is only an estimate. Each functional relaxes from the last one's structure, and stops once it's predicted to gain under 8 meV more (16 in r²SCAN, after its first step), so distances may be a few hundredths of an Å off its own minimum, or still the last one's. One k-point can split bonds that should be equal, by as much as 6% for a soft centre in a narrow gap, and so a splitting of that size doesn't show a real distortion. A guest's move off its site may be false too. Orbitals are Kohn–Sham ones at the supercell's one k-point, which misses the band edges, and count from that functional's own valence-band top with no correction for the cell's charge, so they aren't transition levels. The nearest atoms needn't all be bonded.", "host_band_edges_on_r²SCAN's_structure_with_the_mean_potentials_aligned": {"r²SCAN": {"valence_band_top_eV": 0.0, "conduction_band_bottom_eV": 1.44}, "HSE06": {"valence_band_top_eV": -0.38, "conduction_band_bottom_eV": 1.58}}, "host_static_permittivity_in_r²SCAN_principal_values": [8.8, 8.8, 8.8], "r²SCAN": {"moments_and_shares": "within VASP's atomic spheres", "by_charge": {"+1": {"no_atom_moved_in_this_functional": true, "nearest_atoms_Å": {"B": [2.0, 2.01, 2.02, 2.02], "P": [2.31, 2.32, 2.32, 2.32, 2.32, 2.33]}, "largest_move_of_a_host_atom_Å": 0.06, "the_cell's_moment_μB": 0, "highest_filled_orbital": {"eV": -0.39, "percent_on_the_guest": 0}, "lowest_empty_orbital": {"eV": 1.91, "percent_on_the_guest": 2}}}}, "HSE06": {"moments_and_shares": "Hirshfeld's and Voronoi's, in our DFT code", "by_charge": {"+1": {"no_atom_moved_in_this_functional": true, "nearest_atoms_Å": {"B": [2.0, 2.01, 2.02, 2.02], "P": [2.31, 2.32, 2.32, 2.32, 2.32, 2.33]}, "largest_move_of_a_host_atom_Å": 0.06, "the_cell's_moment_μB": 0, "highest_filled_orbital": {"eV": -0.47, "percent_on_the_guest": 0}, "lowest_empty_orbital": {"eV": 2.46, "percent_on_the_guest": 1}}}}, "DD-RSH-CAM": {"moments_and_shares": "Hirshfeld's and Voronoi's, in our DFT code", "by_charge": {"+1": {"no_atom_moved_in_this_functional": true, "nearest_atoms_Å": {"B": [2.0, 2.01, 2.02, 2.02], "P": [2.31, 2.32, 2.32, 2.32, 2.32, 2.33]}, "largest_move_of_a_host_atom_Å": 0.06, "the_cell's_moment_μB": 0, "highest_filled_orbital": {"eV": -0.46, "percent_on_the_guest": 0}, "lowest_empty_orbital": {"eV": 2.44, "percent_on_the_guest": 1}}}}}, "structure": {"host": {"relaxed_in": "r²SCAN", "relaxed_by": "our DFT code", "cell": {"a": 4.536}, "sites": [["B", "4a", 0, 0, 0], ["P", "4c", 0.25, 0.25, 0.25]], "starting_structure": "a measured one from the Crystallography Open Database"}, "defect_in_r²SCAN": {"supercell_vectors_Å": [[-6.804, 0.0, 6.804], [0.0, 6.804, 6.804], [-6.804, 6.804, 0.0]], "the_16_nearest_atoms_from_the_guest_by_charge_Å": {"+1": [["B", 1.15, 1.16, 1.16], ["B", -1.16, -1.16, 1.16], ["B", 1.16, -1.17, -1.17], ["B", -1.17, 1.16, -1.17], ["P", 0.0, 0.0, 2.31], ["P", 2.32, -0.01, -0.01], ["P", -0.01, 2.32, -0.01], ["P", -2.32, 0.0, -0.01], ["P", 0.0, -2.32, -0.01], ["P", 0.0, 0.0, -2.33], ["B", 3.41, 1.14, -1.14], ["B", 1.14, 3.41, -1.14], ["B", 3.41, -1.15, 1.14], ["B", 1.14, -1.15, 3.41], ["B", -1.15, 1.14, 3.41], ["B", -1.15, 3.41, 1.14]]}}}, "notes": {"on all the methods": ["Charges from +1 to −1 were calculated, in a supercell of 54 atoms whose images lie 9.6 Å apart. There, at one mean-value k-point, away from Γ, VASP relaxed 20 defect structures with PBEsol, and then, with r²SCAN, the best at each charge that the defect held. A relaxation stops, often at its first step in the second functional, once it is predicted to gain under 4 meV more in the first or 8 meV in the second (16 after its first step), and that gain is counted. One that runs out of steps may have up to 50 meV left. The size correction (after Kumagai and Oba) uses a static permittivity of 8.8. Of the structures in PBEsol, 12 began from random places, at a charge of +1. Where PBEsol left other forms near the best there, the lowest few were relaxed in r²SCAN too. That stage found no clearly lower state that is counted.", "At a charge of +1, it has 4 B at 2.01 Å and 6 P at 2.32 Å.", "Only its likeliest places and some random ones were calculated, so a lower one may have been missed.", "A guest that takes a host atom's site, and leaves that atom between the others, can count as this defect too, but the search often misses such forms. The values aren't compared with those of the two as separate defects, which may cost less.", "Only the nearest neighbours are listed, so longer bonds may be left out.", "Every value leaves out spin–orbit coupling, which in r²SCAN hardly changes the host's gap.", "The host was relaxed with its symmetry kept. On a coarser k-mesh that both codes took, VASP's gap with the supercell's PAW files differs from our DFT code's in HSE06 by −0.009 eV (−0.5%), and in DD-RSH-CAM by +0.012 eV (+0.6%).", "DD-RSH-CAM's share of exact exchange comes from the electronic permittivity in r²SCAN, and wasn't made self-consistent. Fitted to the screening in the random-phase approximation on r²SCAN's bands, its inverse range is 1.42 Å⁻¹.", "The search can still miss a lower structure. In 91 settled defects of a random sample, twelve further random starting structures at each charge that they held lowered the least energy at some Fermi level by over 0.1 eV in 11, in r²SCAN's first supercell. The median of those falls was 0.4 eV (17% of the gap), and the largest 1.9 eV. Counting unstable charges too, 27 of 424 states fell by over 0.1 eV. This record's values include no such further random structures.", "To scale any error here, 0.1 eV is 5.1% of this crystal's gap in HSE06. The tests and other runs of ours that the methods' notes cite mostly used earlier builds of the programs."], "on r²SCAN": ["Aligned by the mean electrostatic potential, HSE06's valence-band top lies 0.38 eV below r²SCAN's, and its conduction-band bottom 0.14 eV above r²SCAN's, whose gap is 1.44 eV with the supercell's settings. Unless it is said below, a deep level stays put while those edges move, so its depth changes by that edge's shift.", "With r²SCAN, VASP also relaxed the states that are stable or nearly so in a larger supercell, of 128 atoms whose images lie 12.8 Å apart, and corrected them likewise. That changed their energies by −0.02 eV at +1. In that cell they and the perfect crystal were last relaxed with four k-points in place of one, which by itself changed their energies by up to 0.01 eV. The results include those changes, while the structures are the first cell's. Any other charge takes the change of the nearest one that was repeated. Counting from the valence-band top, the first cell alone gave (+1/0) shallow, about 0.055 eV from the conduction-band bottom by a hydrogen-like model.", "The level (+1/0) is shallow: no deeper state of its electron was found by a search that began in PBEsol, and a hydrogen-like model with a calculated band mass of 0.31 free-electron masses binds it by roughly 0.055 eV.", "From its element at 0 K, whatever else that would form, it costs 0.83 eV less.", "The chemical potentials rest on energies at 0 K in r²SCAN, by our DFT code, of the elements, the host and any competing phases, each relaxed within its symmetry and searched for lower magnetic states in small cells. Those phases were picked from lists of known and predicted crystals by earlier calculations and learned potentials' estimates, so one may have been missed. Unmeasured cells that seem to be only the host with a little of the guest weren't counted."], "on HSE06": ["Our DFT code then relaxed the perfect cell and two of the defect's structures in HSE06, on the same lattice. The perfect cell's atoms hardly moved. The valence-band top is the perfect cell's highest level, moved by HSE06's step from its k-point to the true top, and the gap of 2.0 eV is HSE06's by our DFT code.", "At each structure's end our DFT code searched for a lower electronic state, with the net spin free. The atoms were held in that search, so it can miss a state that is lower only once they have moved. For the states that count it found none more than 0.03 eV lower.", "With r²SCAN, VASP also relaxed the states that are stable or nearly so in a larger supercell, of 128 atoms whose images lie 12.8 Å apart, and corrected them likewise. That changed their energies by −0.02 eV at +1. In that cell they and the perfect crystal were last relaxed with four k-points in place of one, which by itself changed their energies by up to 0.01 eV. HSE06 wasn't run in that cell, and its energies at those charges are given the same changes. Any other charge takes the change of the nearest one that was repeated.", "As the Fermi level rises through the gap, the defect's charge goes from +1 to 0. (+1/0) is shallow: no deeper state of its electron was found, and a hydrogen-like model with a calculated band mass of 0.31 free-electron masses binds it by roughly 0.055 eV. No negative state was found to be stable in the gap.", "Counting from the valence-band top, the study from r²SCAN's energies, in the same gap, has (+1/0) shallow, about 0.055 eV from the conduction-band bottom by a hydrogen-like model.", "In HSE06 some of the charge is in a band at a charge of 0, so that state is left out.", "The defect's own relaxation in HSE06 gained 0.00 eV at +1.", "These further numbers aren't settled. A state at a charge of 0 isn't counted, since some of the charge is in a band. If it is counted, then by HSE06's own states, at +1 and 0, (+1/0) lies 0.11 eV inside the conduction band. The energy of so spread an electron depends on the cell. At its one k-point, the perfect crystal's lowest empty level lies 0.60 eV above the conduction-band bottom, and the electron gains up to 0.21 eV by exchange with itself.", "A shallow level's depth isn't the hybrid's own, since the model takes the mass and permittivity that the study in r²SCAN used."], "on DD-RSH-CAM": ["Our DFT code then relaxed the perfect cell and two of the defect's structures in DD-RSH-CAM, on the same lattice. The perfect cell's atoms hardly moved. The valence-band top is the perfect cell's highest level, moved by DD-RSH-CAM's step from its k-point to the true top, and the gap of 2.0 eV is DD-RSH-CAM's by our DFT code. DD-RSH-CAM's share of exact exchange falls from 100% at short range to 11% at long range, which is the inverse of the crystal's electronic permittivity, and is half way between at 0.3 Å.", "At each structure's end our DFT code searched for a lower electronic state, with the net spin free. The atoms were held in that search, so it can miss a state that is lower only once they have moved. For the states that count it found none more than 0.03 eV lower.", "With r²SCAN, VASP also relaxed the states that are stable or nearly so in a larger supercell, of 128 atoms whose images lie 12.8 Å apart, and corrected them likewise. That changed their energies by −0.02 eV at +1. In that cell they and the perfect crystal were last relaxed with four k-points in place of one, which by itself changed their energies by up to 0.01 eV. DD-RSH-CAM wasn't run in that cell, and its energies at those charges are given the same changes. Any other charge takes the change of the nearest one that was repeated.", "As the Fermi level rises through the gap, the defect's charge goes from +1 to 0. (+1/0) is shallow: no deeper state of its electron was found, and a hydrogen-like model with a calculated band mass of 0.31 free-electron masses binds it by roughly 0.055 eV. No negative state was found to be stable in the gap.", "Counting from the valence-band top, the study from r²SCAN's energies, in HSE06's gap of 2.0 eV, has (+1/0) shallow, about 0.055 eV from the conduction-band bottom by a hydrogen-like model.", "In DD-RSH-CAM some of the charge is in a band at a charge of 0, so that state is left out.", "The defect's own relaxation in DD-RSH-CAM gained 0.00 eV at +1.", "These further numbers aren't settled. A state at a charge of 0 isn't counted, since some of the charge is in a band. If it is counted, then by DD-RSH-CAM's own states, at +1 and 0, (+1/0) lies 0.03 eV inside the conduction band. The energy of so spread an electron depends on the cell. At its one k-point, the perfect crystal's lowest empty level lies 0.59 eV above the conduction-band bottom, and the electron gains up to 0.25 eV by exchange with itself.", "A shallow level's depth isn't the hybrid's own, since the model takes the mass and permittivity that the study in r²SCAN used."]}, "run_times": ["HSE06 single point, with a search for lower states, in our DFT code (54 atoms): 9 s on one H200.", "HSE06 relaxation, with a search for lower states, in our DFT code, 3 runs (54 to 55 atoms): 10 to 13 s each on one H200.", "HSE06 band edges of the host in our DFT code (2 atoms): 4 s on 16 vCPUs (AMD EPYC).", "DD-RSH-CAM single point, with a search for lower states, in our DFT code (54 atoms): 12 s on one H200.", "DD-RSH-CAM relaxation, with a search for lower states, in our DFT code, 3 runs (54 to 55 atoms): 9 to 16 s each on one H200.", "DD-RSH-CAM band edges of the host in our DFT code (2 atoms): 5 s on 16 vCPUs (AMD EPYC).", "HSE06 single point of a reference in our DFT code (1 atoms): 7 s on 8 vCPUs (AMD EPYC).", "r²SCAN single point, with a search for lower states, in our DFT code, 2 runs (54 to 55 atoms): 19 to 22 s each on 8 vCPUs (AMD EPYC, Intel Xeon).", "r²SCAN single point of a reference in our DFT code (1 atoms): 3 s on 8 vCPUs (AMD EPYC)."]}